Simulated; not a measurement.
{"formula": "Rb2Zr(IO3)6", "space_group": "R-3", "property": "orbital make-up of the electronic states", "method": {"name": "r²SCAN, with Löwdin's projections of the states", "program": "our DFT code", "known_error": "In our tests on 61 crystals, our DFT code and VASP agreed within 0.05 eV on a centre and 1 point on a share nine times in ten, but another choice of orbitals often changes a share by 10 to 60% of itself, and typically moves a centre by 0.1 eV, or by 0.3 for an early metal's d and 0.7 for a metal's p."}, "notes": ["Our DFT code projects the states on free atoms' orbitals, made orthogonal by Löwdin's method, and our own script averages over energy, so counts and shares are approximate.", "A shell's centre is the mean energy of the middle 80% of its filled states, over all its element's atoms, and its marks are the means around their 10% and 90% points. Its count includes its share of the bonds, so a formally empty shell has one too.", "What a shell has below the lowest energy that is counted, as in the 2s bands of N, O and F, is left out, so its count can be short.", "Energies are from the valence-band top, and states are counted down to −12 eV, or −17 for Rb 4p. A shell may have gaps between its marks, so its centre is a mean and needn't be a level. Weight in a distant band can pull a mark far out, and the centre too.", "The shares of the highest filled and the lowest empty state are means over any states that are degenerate with them. Those within 0.3 eV can differ, since a flatter band nearby can outweigh that state.", "The rest of the states lies in shells that aren't named, such as most elements' outer s, or in no orbital, as between the atoms. Most metals' empty p shells aren't projected on, so their neighbours' counts and shares take in part of that weight.", "These states are calculated without spin–orbit coupling, which would split I 5p and Rb 4p.", "The remaining notes are on the crystal's structure and ground state.", "The gap in r²SCAN is typically 20 to 30% too narrow, by our tests."], "structure": {"cell": {"a": 11.63, "c": 11.599}, "sites": [["Rb", "6c", 0, 0, 0.3335], ["Zr", "3a", 0, 0, 0], ["I", "18f", 0.0137, 0.3954, 0.7807], ["O", "18f", 0.0434, 0.5781, 0.3564], ["O", "18f", 0.0463, 0.1586, 0.1104], ["O", "18f", 0.0681, 0.5478, 0.122]], "relaxed_in": "r²SCAN", "starting_structure": "a measured one from the Crystallography Open Database"}, "values": {"filled_shells": {"Rb 4p": {"electrons_per_atom": 6.0, "centre_eV": -8.11, "lower_mark_eV": -8.3, "upper_mark_eV": -7.9}, "Zr 4d": {"electrons_per_atom": 1.8, "centre_eV": -3.65, "lower_mark_eV": -7.1, "upper_mark_eV": -1.4}, "I 5p": {"electrons_per_atom": 2.2, "centre_eV": -4.96, "lower_mark_eV": -7.3, "upper_mark_eV": -2.2}, "O 2p": {"electrons_per_atom": 4.9, "centre_eV": -2.19, "lower_mark_eV": -5.5, "upper_mark_eV": -0.5}}, "shares_within_0.3_eV_of_the_valence_band_top_percent": {"O 2p": 85, "I 5p": 6, "the rest": 10}, "shares_within_0.3_eV_of_the_conduction_band_bottom_percent": {"I 5p": 50, "O 2p": 24, "Zr 4d": 13, "the rest": 14}, "shares_of_the_highest_filled_state_percent": {"O 2p": 82, "I 5p": 6, "the rest": 12}, "shares_of_the_lowest_empty_state_percent": {"I 5p": 54, "O 2p": 29, "the rest": 17}}, "ground_state": {"method": "r²SCAN", "program": "our DFT code", "energy_above_hull_meV_per_atom": 0, "magnetic_order": "none"}, "notes_on_the_results": {"notes": ["The highest energy at which Rb 4p holds most of the states is −8.05 eV, and the next band begins 1.60 eV above that."]}, "run_times": {"this_property": ["Our DFT code, r²SCAN single point with density of states (27 atoms, 4×4×4 k-mesh, 8×8×8 k-mesh for the density of states): 47 s on 16 vCPUs (AMD EPYC)."]}}